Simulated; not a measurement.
{"formula": "Tl3Cu2CdF9", "space_group": "C2", "property": "magnetic ordering temperature, exchange couplings and magnons", "method": {"name": "r²SCAN+U (U = 3 eV on Cu) fit to collinear orders' energies, with a classical Monte Carlo", "program": "The DFT code and UppASD 6.0.2", "known_error": "Our tests had too few crystals with such spins to give its error."}, "notes": ["The couplings are from the energies of collinear orders, with the relaxed crystal held. 14 runs were made, in cells of up to 60 atoms. The k-meshes have 12 to 24 points.", "The Curie–Weiss temperature is much rougher than an ordering temperature, and can have the wrong sign where couplings compete.", "With the same couplings, quantum spins S would have mean-field and Curie–Weiss temperatures (S + 1)/S times as large as these classical ones.", "With a U the couplings and magnons may still be too strong. Classical spins order too low, which can hide that in the temperature.", "The values leave out spin–orbit coupling.", "The remaining notes are on the crystal's structure and ground state.", "In our tests on five chlorides and bromides, the gap in r²SCAN with a U was up to 1.5 eV too narrow. We have tested no fluoride, whose gap may be several eV too narrow.", "r²SCAN+U can choose the wrong magnetic order, or give one to a crystal that really has none.", "Where Cu is beyond divalent, the gap and the moments can be false: r²SCAN with a U gave both to LaCuO₃, whose films are paramagnetic metals (Wang et al., arXiv:2504.07369, 2025).", "With a U, an order of the d orbitals can distort a crystal far more than it really does."], "structure": {"cell": {"a": 10.188, "b": 6.043, "c": 7.327, "beta": 92.11}, "sites": [["Tl", "2a", 0, 0, 0], ["Tl", "4c", 0.1682, 0.5248, 0.6734], ["Cu", "4c", 0.1614, 0.5105, 0.1612], ["Cd", "2b", 0, 0.0309, 0.5], ["F", "2a", 0, 0.4956, 0], ["F", "4c", 0.0782, 0.7731, 0.3248], ["F", "4c", 0.0872, 0.2883, 0.3161], ["F", "4c", 0.1806, 0.0143, 0.6805], ["F", "4c", 0.2376, 0.7193, 0.0031]], "relaxed_in": "r²SCAN+U (U = 3 eV on Cu)", "starting_structure": "a calculated one from the Alexandria database"}, "values": {"neel_temperature_K": null}, "ground_state": {"method": "r²SCAN+U", "program": "dft", "energy_above_hull_meV_per_atom": 9, "magnetic_order": "antiferromagnetic"}, "notes_on_the_results": {"notes": ["Without a U, this fit gave KCuF₃ five times its measured temperature, so with spins on Cu none of the figures below is given as a value.", "They are fitted to E = −Σ J e·e over pairs of unit vectors, so a positive J favours parallel spins. There are 7 couplings, out to 6.1 Å, which take in those of longer bonds. Of the couplings, 1 is too small to tell from none, and taken as none. The fit misses the energies by 0.02 meV per spin, where those energies span 14 meV per spin. The spins are Cu 1.0 μB, by the orders' net moments.", "The chief couplings in meV, each with the first atom's number of such neighbours and how their spins lie: Cu–Cu −10.8 (1 at 3.98 Å, opposed), +1.3 (2 at 4.28 Å, parallel), −0.9 (2 at 5.92 Å, opposed), +0.03 (2 at 5.92 Å, opposed), −0.24 (1 at 6.05 Å, opposed), +0.04 (2 at 6.05 Å, parallel).", "All of one atom's couplings add up to: Cu +15.6 meV. In such a sum each counts as positive where it favours this order. In the model, parallel spins lie 13 meV per spin above this order, with the structure held.", "In the model this order is stable against every small turn, so no spiral, canting or other order lies lower.", "In a classical Monte Carlo (UppASD) it orders at 20 K, against 60 K in mean field. The Curie–Weiss temperature is −39 K for these classical spins.", "Magnons, by UppASD's linear spin-wave theory without anisotropy: their band is 32 meV wide, and long waves travel at 11 km/s in the fastest direction and 3.8 in the slowest.", "The remaining notes are on the crystal's structure and ground state.", "The crystal's relaxation began in space group P-3m1 with 15 atoms in the primitive cell, and didn't keep that symmetry."]}, "run_times": {"this_property": ["r²SCAN+U single point, 14 runs (spin-polarised): from 21 s (30 atoms, 24 k-points) to 2.3 min (60 atoms, 18 k-points) on 16 vCPUs (Intel Xeon), summing to 12 min.", "UppASD, classical Heisenberg Monte Carlo temperature scan with the model's ground state and spin waves (4 spins and 20 couplings per cell, supercells of some thousands of spins): 14 s on 16 vCPUs (Intel Xeon).", "Together these used 3.2 vCPU-hours."]}}